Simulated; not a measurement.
{"formula": "Sc3AgC", "space_group": "Imma", "property": "orbital make-up of the electronic states", "method": {"name": "r²SCAN, with Löwdin's projections of the states", "program": "our DFT code", "known_error": "In our tests on 61 crystals, our DFT code and VASP agreed within 0.05 eV on a centre and 1 point on a share nine times in ten, but another choice of orbitals often changes a share by 10 to 60% of itself, and typically moves a centre by 0.1 eV, or by 0.3 for an early metal's d and 0.7 for a metal's p."}, "notes": ["Our DFT code projects the states on free atoms' orbitals, made orthogonal by Löwdin's method, and our own script averages over energy, so counts and shares are approximate.", "A shell's centre is the mean energy of the middle 80% of its filled states, over all its element's atoms, and its marks are the means around their 10% and 90% points. Its count includes its share of the bonds, so a formally empty shell has one too.", "Energies are from the Fermi level, and states are counted down to −12 eV, or −17 for Sc 3d and C 2p. A shell may have gaps between its marks, so its centre is a mean and needn't be a level. Weight in a distant band can pull a mark far out, and the centre too.", "Densities of states are of both spins, and are converged to about 5%, except beside narrow peaks and in dips. Those at the Fermi level are averaged over about 0.1 eV, so beside a steep edge they take in its tail.", "The rest of the states lies in shells that aren't named, such as most elements' outer s, or in no orbital, as between the atoms. Most metals' empty p shells aren't projected on, so their neighbours' counts and shares take in part of that weight.", "The d shell of Sc is wide enough to take in part of the neighbours' states, so its weight in the filled states and at the Fermi level can be too high."], "values": {"filled_shells": {"Sc 3d": {"electrons_per_atom": 1.8, "centre_eV": -1.73, "lower_mark_eV": null, "upper_mark_eV": -0.1}, "Ag 4d": {"electrons_per_atom": 9.7, "centre_eV": -5.04, "lower_mark_eV": -5.2, "upper_mark_eV": -4.8}, "C 2p": {"electrons_per_atom": 3.6, "centre_eV": -2.34, "lower_mark_eV": -3.8, "upper_mark_eV": -1.3}}, "states_at_the_fermi_level_per_eV_per_atom": 0.96, "mean_states_per_eV_per_atom_in_ranges_from_the_fermi_level": {"−1.5 to 0 eV": 0.57, "−0.3 to 0 eV": 0.93, "0 to 0.3 eV": 0.85, "0 to 1.5 eV": 0.66}, "shares_at_the_fermi_level_percent": {"Sc 3d": 77, "C 2p": 3, "Ag 4d": 1, "the rest": 19}, "states_at_the_fermi_level_per_eV_per_atom_of_its_element": {"Sc 3d": 1.24, "Ag 4d": 0.06, "C 2p": 0.13}}, "structure": {"cell": {"a": 6.441, "b": 8.884, "c": 6.371}, "sites": [["Sc", "4e", 0, 0.25, 0.0696], ["Sc", "8g", 0.25, 0.536, 0.25], ["Ag", "4e", 0, 0.25, 0.5063], ["C", "4a", 0, 0, 0]], "relaxed_in": "r²SCAN", "starting_structure": "a calculated one from the Open Quantum Materials Database"}, "ground_state": {"method": "r²SCAN", "program": "our DFT code", "energy_above_hull_meV_per_atom": 0, "magnetic_order": "none"}, "notes_on_the_results": {"notes": ["Part of Sc 3d lies far down, among the s bands, which pull its lower mark down to −5.7 eV, so that isn't given as a value.", "Within 1.5 eV of the Fermi level the density of states, per eV and atom and averaged over about 0.1 eV, is highest (1.30) at +1.45 eV. Within 1.5 eV of the Fermi level it is lowest (0.17) at +0.70 eV."]}, "run_times": {"this_property": ["Our DFT code, r²SCAN single point with density of states (10 atoms, 8×8×8 k-mesh, 15×15×15 k-mesh for the density of states): 33 s on 16 vCPUs (AMD EPYC)."]}}